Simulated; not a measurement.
{"formula": "WS2", "space_group": "P-6m2", "property": "surface energy and band edges", "of": {"face": "(0 0 0 1)", "termination": "S, with W at 1.56 Å, S at 3.13 Å, S at 6.25 Å, W at 7.81 Å, S at 9.37 Å and S at 12.49 Å beneath it as cut"}, "method": {"name": "r²SCAN+rVV10 on a slab, with HSE06 for the band edges that are marked so", "program": "dft", "known_error": "In our tests on ten faces, ionisation energies were on average 0.4 eV off in HSE06 and 0.8 in r²SCAN, and up to 1.1 and 1.7 too low (MgO), and seven faces' affinities 0.3 and 0.4 eV off on average, and up to 0.9 and 1.2; the surface energy is untested."}, "notes": ["Layers, chains or molecules can stay where the learned potential left them, with forces under the limit, so the outer atoms' moves are unsure.", "The cut breaks no bond between nearest neighbours.", "The slab is bare and stoichiometric. A learned potential (PET-OMat) chose its cut and starting positions, from which r²SCAN+rVV10 relaxed it, with its middle held. A reconstruction may have been missed.", "The values leave out spin–orbit coupling.", "The remaining notes are on the crystal's structure and ground state.", "The gap in r²SCAN+rVV10 is typically 20 to 30% too narrow, by our tests."], "values": {"surface_energy_J_per_m2": 0.13, "cleavage_energy_meV_per_A2": 16.2, "ionisation_energy_eV": 5.34, "electron_affinity_eV": 4.12, "ionisation_energy_hse06_eV": 5.53, "electron_affinity_hse06_eV": 3.84, "gap_at_face_eV": 1.22, "tensile_surface_stress_averaged_over_directions_N_per_m": 0.0, "outer_atoms_move_out_from_slab_middle_A": {"S": 0.0}}, "measured": ["Measured on WS2 (R3m): electron affinity 3.62 eV (film, 1 layer, inverse photoemission with UPS).", "Measured on WS2 (R3m): ionisation energy 5.74 eV (film, 1 layer)."], "structure": {"cell": {"a": 3.169, "c": 19.319}, "sites": [["W", "1a", 0, 0, 0], ["W", "2h", "1/3", "2/3", 0.3233], ["S", "2g", 0, 0, 0.2424], ["S", "2g", 0, 0, 0.4042], ["S", "2h", "1/3", "2/3", 0.0809]], "relaxed_in": "r²SCAN+rVV10", "starting_structure": "a calculated one from the Alexandria database", "slab": {"atoms": 18, "thickness_A": 38.6, "surface_cell": {"a": 3.17, "b": 3.17, "gamma": 120.0}}}, "ground_state": {"method": "r²SCAN+rVV10", "program": "dft", "energy_above_hull_meV_per_atom": 8, "magnetic_order": "none"}, "notes_on_the_results": {"notes": ["The remaining notes are on the crystal's structure and ground state.", "The crystal lies 8 meV per atom above another structure of this formula, a measured one (COD 9012191) in space group P6_3/mmc."]}, "run_times": {"this_property": ["The learned potential PET-OMat, first guess at the structure, which DFT may not use (9 atoms): 10 s on 4 vCPUs (Intel Xeon).", "The learned potential PET-OMat, screening and relaxations of candidate slabs (at most 128 atoms, 15 faces): 4.3 min on 16 vCPUs (AMD EPYC).", "r²SCAN+rVV10 relaxation in a fixed cell (9 atoms, 36 k-points, cell with vacuum, 2 steps): 10 s on 4 vCPUs (Intel Xeon).", "r²SCAN+rVV10 relaxation in a fixed cell (18 atoms, 36 k-points, cell with vacuum, 2 steps): 7 s on 16 vCPUs (Intel Xeon).", "r²SCAN+rVV10 single point, 4 runs: from 6 s (9 atoms, 16 k-points, cell with vacuum) to 14 s (18 atoms, 49 k-points, cell with vacuum) on 4 vCPUs (Intel Xeon), summing to 38 s.", "r²SCAN+rVV10 single point with band energies (18 atoms, 49 k-points, bands at 19 k-points, cell with vacuum): 17 s on 16 vCPUs (Intel Xeon).", "r²SCAN+rVV10 single point with band energies, 2 runs (9 atoms, bands at 1 k-point): 8 s (98 k-points) and 10 s (162 k-points) on 4 vCPUs (Intel Xeon).", "HSE06 single point with band energies (9 atoms, 162 k-points, bands at 2 k-points): 23 s on 16 vCPUs (AMD EPYC).", "HSE06 single point (9 atoms, 16 k-points, cell with vacuum): 8 s on 16 vCPUs (Intel Xeon).", "Together these used 89 vCPU-minutes."]}}